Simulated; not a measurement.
{"formula": "BeSe", "space_group": "F-43m", "property": "relaxed structure and ground state", "method": {"name": "OFR2", "program": "VASP 6.6.1", "in_general": "The crystal is relaxed with density functional theory in VASP, a plane-wave PAW code, using OFR2, a meta-GGA functional that takes the density's Laplacian in place of the orbitals' kinetic energy, with spin. DFT starts from a learned potential's guess (PET-MAD or PET-OMat) where that lies near the starting structure, and from the starting structure too where the guess goes far. A few collinear magnetic orders are tried wherever a moment survives, and the relaxation keeps the starting symmetry unless such an order lowers it. All this is at 0 K, for perfectly ordered crystals, without zero-point energy, spin–orbit coupling, a Hubbard U or long-range dispersion forces. VASP gives the energies, forces and stresses, and our own optimiser moves the atoms and the cell, with the stress corrected for the finite cutoff. In our tests 14 of 17 magnets with up to four atoms gave a result, for 4 to 38 core-hours each, and most larger ones hadn't after three hours on 16 CPUs. Its stress missed its energy's slope by enough to move the volumes of elemental H, Mn and Fe by 4 to 5%, and its forces on Zr were noisy by up to 0.08 eV/Å. Two elements that it doesn't take here converged in it to energies that seem too low by over 0.1 eV per atom, and a compound could do the same.", "caveats": ["In our tests this functional took one or more elements, which it isn't run on, to energies that seem too low by over 0.1 eV per atom. A compound could do the same."]}, "structure": {"cell": {"a": 5.154}, "sites": [["Be", "4a", 0, 0, 0], ["Se", "4c", 0.25, 0.25, 0.25]], "relaxed_in": "OFR2", "starting_structure": "a calculated one from the Materials Project", "before_relaxation": {"space_group": "F-43m", "cell": {"a": 5.168}, "sites": [["Be", "4a", 0, 0, 0], ["Se", "4c", 0.25, 0.25, 0.25]]}}, "values": {"volume_Å3_per_atom": 17.11, "density_g_per_cm3": 4.27, "formation_energy_eV_per_atom": -0.867, "band_gap_eV": 2.8, "least_direct_gap_eV": 4.49, "magnetic_order": "none"}, "notes_on_the_results": {"notes": ["Relaxed BeSe: space group F-43m, 2 atoms in the primitive cell, 17.11 Å³ per atom, 4.27 g/cm³", "Neighbours: Be has 4 Se at 2.23 Å [BeSe₄ tetrahedron]. Se has 4 Be at 2.23 Å. The shortest Be–Be distance is 3.64 Å.", "Formation energy: −0.867 eV per atom, from hcp Be (space group P6_3/mmc) and trigonal Se (space group P3_121).", "Magnetism: no moments survive from a start with parallel spins.", "Band gap (OFR2): 2.80 eV, indirect, from Γ to X. The least direct gap is 4.49 eV, at Γ."]}, "run_times": {"this_calculation": ["VASP, OFR2 single point, 2 runs (2 atoms): 18 s (5×5×5 k-mesh, spin-polarised, light settings) and 19 s (8×8×8 k-mesh) on 4 vCPUs (AMD EPYC).", "The learned potential PET-OMat, finite-difference Hessian to precondition DFT's relaxation (2 atoms): 9 s on 4 vCPUs (AMD EPYC).", "VASP, OFR2 relaxation (2 atoms, 5×5×5 k-mesh, 3 steps): 36 s on 4 vCPUs (AMD EPYC).", "VASP, OFR2 single point with band energies (2 atoms, 7×7×7 k-mesh, bands at 79 k-points): 46 s on 4 vCPUs (AMD EPYC).", "Together these used 8.5 vCPU-minutes."]}}